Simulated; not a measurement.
{"film": "amorphous Ga₂O₃", "defect": "one added F", "series": "Added F atoms in amorphous Ga₂O₃, from site to site", "method": "Plane-wave PAW DFT in our DFT code, at the one k-point (¼, ¼, ¼) and at the film's own fixed lattice. r²SCAN found the structures, with the middle of a smooth cutoff at 330 eV in the searches and then at 540 eV. HSE06, DD-PBE0 and HISS are single points at those structures, at 510 eV. DD-PBE0 has 1/ε∞ = 0.307 of exact exchange, by the film's calculated ε∞, and HISS is a double range-separated hybrid. An even number of electrons was relaxed without spin, and then tested for a lower magnetic state in r²SCAN, but not in the hybrids. \"HSE06, relaxed\" is no single point, but has each structure converged again in HSE06. At each charge DFT relaxed starting structures about the site. Where a first round of those gave a form of the wanted sort, with an even number of electrons, a learned potential proposed more. The lowest form of that sort was taken, which needn't be the lowest in the cell. Where hops were searched, it then settled, step by step, into any lower minimum that it reaches with its charge kept, either over less than 0.2 eV or, if that minimum is no hop away, by a way no higher than its lowest hop. The film wasn't annealed about it. Only the ion F⁻ was searched, between the film's atoms or in the place of an O that it pushes out. The first starts lay within about 3.5 Å of the chosen O, and were followed wherever they relaxed to. A formation energy has the Fermi level at the same method's conduction edge, counts F from ½F₂ at rest, and has Kumagai and Oba's correction for a charge's images. The edges are from a 2×2×2 mesh through Γ. Electrons that spread over more than a quarter of the atoms are the band's, and give no value. Atoms' charges and spins, lengths and harmonic wavenumbers are r²SCAN's, the last with all but the defect's own atoms held. A free energy adds the ideal gases, those atoms' modes and an O₂'s spin states, less the chosen O's three modes for each O of the film that those atoms include or replace, and no other change in the film's vibrations or edges. To see whether the glass itself had relaxed, each of r²SCAN's forms was undone and relaxed, which can miss a gain. A form one hop away wasn't, and may include one. It's the end of a hop that was recorded, and others may end lower. In, Ga and Zn count as bonded to O, F or N within 2.65, 2.35 and 2.5 Å, and to Cl within 0.35 more. Two anions are bonded within 2.1 Å, or 2.3 with Cl. A metal's count of O leaves out an added O₂. Its bond to O is broken or made if it passes that length by 0.15 Å on both sides. Coordinates are in Å from the middle of the defect's anions, or from the O that has most of a lone hole, as are a form's distances to the chosen site and to other forms. The film's change leaves out any atom that is added or taken out, with its bonds.", "film's_making": "The film is modelled by 8 cubic, periodic and stoichiometric cells of 180 atoms, with no surface and no hydrogen of their own. A learned potential cooled each from a melt, at 10 K/ps from 1,900 to 700 K, at no pressure. r²SCAN relaxed the cells to zero pressure, though a cube keeps a shear stress of about 1 GPa, and aged them: it put a vacancy (neutral, and +2) or a proton at each O, or a hydride beside each metal atom, relaxed, undid that and relaxed again, and kept any form that was over 0.04 eV lower with no O–O or metal–metal bond. A wider search can still find lower ones. A sputtered or ALD film isn't made so, and its structure may differ.", "known_errors": "At 30 sites of ten such defects in three compositions, r²SCAN's search was repeated with up to twice the starts and other random shakes. Of their 55 forms, 51 kept their energy within 0.05 eV. The other four differed by 0.3 to 0.5 eV (20 to 35% of r²SCAN's mean gap), two each way, so a search can miss a lower form. In cells four times as large, relaxed again in r²SCAN at the lower cutoff and with no new search, 55 formation energies moved by 0.13 eV, and 39 levels by 0.12 (root mean squares; both about 9% of that gap). Those of charged added O, of two holes and of two trapped electrons moved by up to 0.5. At the same structures, 16 r²SCAN levels differed in VASP by 0.04 eV, and 47 formation energies by 0.08 (root mean squares; 3 and 6% of that gap).", "lab_check": "No energy or level of this defect in an amorphous film was compared with a measurement, so those and their trends with composition are unchecked. In crystals, the enthalpies of making ZnF₂ and GaF₃ from their metals' oxides and F₂, with O₂ given off, were compared with measured ones, at 298 K and with r²SCAN's harmonic modes. HSE06's were 2.5% off (0.05 eV for each F; a root mean square), within our bar of 0.2 eV, r²SCAN's and DD-PBE0's 3%, and HISS's 6%. HSE06's gap of amorphous InGaZnO₄ is 21% under measured ones, and DD-PBE0's and HISS's are 8 to 9% over.", "cell": {"atoms": "Ga72 O108", "side_Å": 12.8, "film's_density_g/cm³": 5.26}, "site": "cell 7, site 166, an O that was chosen at random, apart from its cell's others", "cell's_gap_eV": {"r²SCAN": 2.29, "HSE06": 3.44, "DD-PBE0": 4.74, "HISS": 4.49, "HSE06, relaxed": 3.46}, "calculated_static_permittivity_in_the_correction": 11.1, "charges": [{"charge": "−1", "starting_structures": "45", "it_is": "a fluoride ion", "its_anions": [{"atom": "F", "its_metals_(and_how_many_O_each_has)": "Ga at 1.94 Å (4 O), Ga at 2.13 Å (4 O)", "Bader_charge_e": -0.81}], "from_the_chosen_site_Å": 3.08, "film's_change": {"furthest_move": "O by 1.44 Å", "move_over_0.5_Å": "2 O", "bonds_broken": "1 Ga–O", "bonds_made": "1 Ga–O"}, "atoms_within_3.5_Å_xyz": "F 0.00 0.00 0.00; Ga 0.97 -1.10 -1.28; Ga -2.05 -0.06 0.55; O -1.53 1.40 1.52; O 0.03 0.73 -2.52; O 2.44 0.04 -1.10; Ga 0.19 2.28 -1.42; O 1.23 -2.40 0.18; O -0.66 -1.88 -1.88; Ga 2.56 0.78 0.63; O 1.44 2.40 -0.06; O -2.46 0.66 -1.17; O -1.99 -1.94 0.58; O 0.07 -1.43 2.57; O 1.65 1.20 2.22; Ga -0.06 1.89 2.40; Ga -1.71 -0.40 -2.53; Ga 1.73 -1.95 1.96", "its_own_atoms'_wavenumbers_cm⁻¹": [416, 258, 232], "formation_energy_eV": {"r²SCAN": -3.52, "HSE06": -3.54, "DD-PBE0": -4.17, "HISS": -4.21, "HSE06, relaxed": -3.56}, "of_which_the_images'_correction_in_r²SCAN_eV": 0.11, "to_add_for_a_free_energy_eV": {"against": "1 bar of F₂", "100 °C": 0.33}}], "note_on_the_runs": "A run of rough relaxations has up to four, with the time of all and the steps of the longest.", "run_times": ["rough r²SCAN relaxations of a search, in our DFT code, 13 runs (180 to 181 atoms): 234 to 1,993 s each on 4 vCPUs (AMD EPYC, Intel Xeon).", "relaxations with a learned potential, and not DFT (181 atoms): 8 s on one shared H100.", "r²SCAN relaxation and single point, in our DFT code (181 atoms): 404 s on 8 vCPUs (Intel Xeon).", "single points in HSE06, DD-PBE0, HISS, with the search for lower states, in our DFT code (181 atoms): 60 s on one H100.", "HSE06 relaxation and single point, in our DFT code (181 atoms): 28 s on one H100.", "r²SCAN force constants by finite differences, in our DFT code, 2 runs (180 to 181 atoms): 287 to 387 s each on 8 vCPUs (AMD EPYC, Intel Xeon).", "the molecule F₂ in each method, with its modes, in our DFT code (2 atoms): 117 s on 8 vCPUs (AMD EPYC).", "rough r²SCAN relaxations of a search, in our DFT code (180 atoms): 12 s on one H200.", "r²SCAN relaxation and single point, in our DFT code (180 atoms): 14 s on one H200.", "single points in HSE06, DD-PBE0, HISS, with the search for lower states, in our DFT code (180 atoms): 50 s on one H200.", "HSE06 relaxation and single point, in our DFT code (180 atoms): 19 s on one H200.", "single points in r²SCAN, HSE06, DD-PBE0, HISS, with the search for lower states, in our DFT code (180 atoms): 116 s on one H200.", "single points in HSE06, with the search for lower states, in our DFT code (180 atoms): 36 s on one H200."]}